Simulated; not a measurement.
{"formula": "K5PuF9", "space_group": "Cmc2_1", "property": "electric field gradients and quadrupole couplings", "method": {"name": "r²SCAN+U (U = 1 eV on Pu)", "program": "dft", "known_error": "In our tests on 74 crystals, none a known magnet or with a U, 83 quadrupole couplings lay typically 10% from the measured ones, but small ones can be far off, and in four salts with nearly degenerate d orbitals Fe's Mössbauer splittings were mostly 1.6 to 3 times too large."}, "notes": ["The gradients are for atoms at rest. Vzz is the tensor's principal value of largest size. A coupling is the size of eQVzz/h, for the isotope's tabulated quadrupole moment Q (Stone, IAEA, INDC(NDS)-0833, 2021). A site's number counts its element's sites in the structure's order.", "Spin–orbit coupling is left out, which can move the gradients at and beside Pu. In our tests it moved some heavy elements' by next to nothing, and Bi's in Bi₂Se₃ by over half.", "The gradients are those of the magnetic state, whose order, uneven filling of the orbitals or slight distortion can give a site a gradient or an asymmetry that the structure's symmetry forbids. Where it makes a site's atoms differ, the largest is given. An NQR line leaves out the hyperfine field of that order, which would split it.", "The remaining notes are on the crystal's structure and ground state.", "With spin–orbit coupling a gap in r²SCAN+U is usually too narrow, so it needn't be nearer the real one than the gap without.", "r²SCAN+U can choose the wrong magnetic order, or give one to a crystal that really has none."], "caution": "Some of these results are doubtful; see the notes after them.", "structure": {"cell": {"a": 7.834, "b": 12.648, "c": 10.374}, "sites": [["K", "4a", 0, 0.0807, 0], ["K", "8b", 0.2406, 0.1409, 0.3407], ["K", "8b", 0.25, 0.3977, 0.1908], ["Pu", "4a", 0, 0.3389, 0.54], ["F", "4a", 0, 0.0204, 0.2504], ["F", "4a", 0, 0.154, 0.5134], ["F", "4a", 0, 0.2522, 0.7418], ["F", "4a", 0, 0.3026, 0.3278], ["F", "4a", 0, 0.4575, 0.7008], ["F", "8b", 0.182, 0.4652, 0.469], ["F", "8b", 0.2328, 0.2205, 0.0673]], "relaxed_in": "r²SCAN+U (U = 1 eV on Pu)", "starting_structure": "a guess, made by putting other elements into another crystal's structure, and relaxing or resizing it with learned potentials"}, "values": {"sites": {"K1": {"Vzz_1e21_V_per_m2": 2.74, "asymmetry": 0.94, "Vzz_axis": "at 86° to its shortest bond (to F)", "isotope": "39K", "quadrupole_coupling_size_MHz": 3.99, "highest_NQR_line_MHz": 2.27}, "K2": {"Vzz_1e21_V_per_m2": -2.61, "asymmetry": 0.41, "Vzz_axis": "at 48° to its shortest bond (to F)", "isotope": "39K", "quadrupole_coupling_size_MHz": 3.81, "highest_NQR_line_MHz": 1.96}, "K3": {"Vzz_1e21_V_per_m2": 2.85, "asymmetry": 0.28, "Vzz_axis": "at 80° to its shortest bond (to F)", "isotope": "39K", "quadrupole_coupling_size_MHz": 4.16, "highest_NQR_line_MHz": 2.11}, "Pu": {"Vzz_1e21_V_per_m2": null}, "F1": {"Vzz_1e21_V_per_m2": -1.04, "asymmetry": 0.63}, "F2": {"Vzz_1e21_V_per_m2": 5.32, "asymmetry": 0.23}, "F3": {"Vzz_1e21_V_per_m2": 5.12, "asymmetry": 0.47}, "F4": {"Vzz_1e21_V_per_m2": -2.63, "asymmetry": 0.23}, "F5": {"Vzz_1e21_V_per_m2": -2.72, "asymmetry": 0.19}, "F6": {"Vzz_1e21_V_per_m2": 3.81, "asymmetry": 0.54}, "F7": {"Vzz_1e21_V_per_m2": -3.94, "asymmetry": 0.99}}}, "ground_state": {"method": "r²SCAN+U", "program": "dft", "energy_above_hull_meV_per_atom": 0, "magnetic_order": "ferromagnetic", "kind_of_order_is_decided_in_this_method": false}, "notes_on_the_results": {"notes": ["In 10²¹ V/m², Vzz comes out as −14.3 (asymmetry 0.82) at Pu. That isn't given as a value, since the f shell may be partly filled, and this calculation can't be relied on for which of its orbitals are filled.", "Where the asymmetry is near 1, Vzz's sign and axis say little.", "The remaining notes are on the crystal's structure and ground state.", "The ground state's moments on plutonium are the spins alone, without the orbital moments that spin–orbit coupling brings. The real moments on plutonium, and their order, may be quite different, or they may vanish.", "The magnetic order is undecided, since the lowest states are too close to rank with confidence.", "The electrons with a U may settle in several states, and this is the lowest that a search found in this cell."]}, "run_times": {"this_property": ["r²SCAN+U single point with electric field gradients (30 atoms, 96 k-points, spin-polarised): 2.4 min on 16 vCPUs (Intel Xeon)."]}}